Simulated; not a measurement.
{"formula": "CoSb2O4", "space_group": "P4_2/m", "property": "dielectric response", "method": {"name": "r²SCAN+U (U = 2.3 eV on Co) finite displacements for the vibrations and the Born charges, by forces and Berry phases, and PBEsol+U (U = 3.32 eV on Co) perturbation theory for the electronic permittivity, at 0 K, in its magnetic order", "program": "dft", "known_error": "In our tests on magnetic insulators, nearly all with a U, PBEsol's electronic permittivity on its own structures was typically 17% above the measured one (17 crystals, whose mean errors ran from 5 to 40%), and in CrN, where it stood in as it does here, both permittivities were about 35% above those of one measured film."}, "notes": ["The indices and the reflectance, at normal incidence, hold well below the gap and above the vibrations, and the polarisability is by Clausius and Mossotti's relation. A single permittivity is a mean over directions, and the single index and the reflectance follow from the mean electronic permittivity. The principal indices are listed lowest first, and the birefringence is their spread.", "Tensors have x along a and y in the plane of a and b, and a Born tensor is that of the atom at its site's listed position, with a row for each direction of the field. An element's sites are numbered in the structure's order.", "The listed frequencies are harmonic, at Γ and transverse, with each degenerate set given once. Stability away from Γ wasn't calculated.", "The values leave out spin–orbit coupling.", "The remaining notes are on the crystal's structure and ground state.", "In our tests on oxides, the gap in r²SCAN with a U missed measured ones by 0.5 eV on average, and was about as often too wide as too narrow.", "r²SCAN+U can choose the wrong magnetic order, or give one to a crystal that really has none.", "With a U, an order of the d orbitals can distort a crystal far more than it really does."], "caution": "Some of these results are doubtful; see the notes after them.", "structure": {"cell": {"a": 8.542, "c": 5.962}, "sites": [["Co", "4i", 0, 0.5, 0.246], ["Sb", "4j", 0.165, 0.1722, 0], ["Sb", "4j", 0.3348, 0.6784, 0], ["O", "4j", 0.1384, 0.3985, 0], ["O", "4j", 0.3616, 0.904, 0], ["O", "8k", 0.1771, 0.6799, 0.2483]], "relaxed_in": "r²SCAN+U (U = 2.3 eV on Co)", "starting_structure": "a calculated one from the Materials Project"}, "values": {"static_permittivity": 10.4, "electronic_permittivity": 5.21, "ionic_permittivity": 5.24, "refractive_index": 2.28, "principal_refractive_indices": [2.262, 2.262, 2.321], "birefringence": 0.058, "reflectance_below_the_gap": 0.153, "electronic_polarisability_Å3_per_formula_unit": 15.2, "static_permittivity_tensor": [[9.69, 0, 0], [0, 9.69, 0], [0, 0, 12.0]], "electronic_permittivity_tensor": [[5.12, 0, 0], [0, 5.12, 0], [0, 0, 5.38]], "born_charges_e": [{"site": "Co", "mean": 2.29, "tensor": [[2.35, -0.13, 0], [-0.16, 2.34, 0], [0, 0, 2.2]]}, {"site": "Sb1", "mean": 3.17, "tensor": [[2.62, -0.68, 0], [-0.6, 3.33, 0], [0, 0, 3.55]]}, {"site": "Sb2", "mean": 3.14, "tensor": [[2.66, 0.66, 0], [0.63, 3.26, 0], [0, 0, 3.5]]}, {"site": "O1", "mean": -2.13, "tensor": [[-1.49, 0.59, 0], [-0.03, -3.18, 0], [0, 0, -1.72]]}, {"site": "O2", "mean": -2.14, "tensor": [[-1.49, -0.55, 0], [0.04, -3.27, 0], [0, 0, -1.66]]}, {"site": "O3", "mean": -2.16, "tensor": [[-1.79, -0.14, 0.53], [-0.14, -1.77, -0.49], [1.07, -1.07, -2.93]]}], "infrared_active_frequencies_cm-1": [86, 95, 98, 142, 163, 178, 182, 228, 256, 330, 342, 350, 367, 480, 514, 569, 589, 624, 698], "permittivity_that_each_adds": [0.84, 0.02, 0.9, 0.0, 0.0, 0.05, 0.01, 0.03, 0.02, 1.0, 0.06, 0.16, 0.4, 0.6, 0.0, 0.67, 0.01, 0.42, 0.04], "other_optical_frequencies_cm-1": [52, 58, 59, 81, 97, 111, 114, 117, 124, 126, 140, 148, 163, 177, 189, 194, 197, 227, 227, 250, 292, 297, 301, 344, 362, 364, 388, 403, 423, 457, 474, 479, 521, 565, 568, 593, 620, 668, 688, 711, 734], "highest_polar_longitudinal_frequency_cm-1": 709}, "ground_state": {"method": "r²SCAN+U", "program": "dft", "energy_above_hull_meV_per_atom": 0, "magnetic_order": "antiferromagnetic"}, "notes_on_the_results": {"notes": ["Perturbation theory here doesn't take r²SCAN with spin, so the electronic permittivity is PBEsol+U's, on the same structure. HSE06 gave no electronic permittivity. The response to a field didn't converge with the k-points of our usual mesh, and no finer one was run. So PBEsol stood in for HSE06, with a U of 3.32 eV on Co. In our tests PBEsol+U's value was 8 to 34% above HSE06's in seven magnets, and 81% in one with a narrow gap, so it doesn't compare well with another crystal's in HSE06.", "Of the 5.24 that the ions add to the mean permittivity, 1.00 comes from the vibration at 330 cm⁻¹ (kinetic energy 84% O), 0.90 from that at 98 cm⁻¹ (47% O, 29% Co and 23% Sb) and 0.84 from that at 86 cm⁻¹ (79% Sb and 15% O). The polar vibrations' mean frequency, weighted by what each adds and taken over inverse squares, is 150 cm⁻¹.", "The lowest optical vibration's kinetic energy is 87% Sb and 12% O, and the highest one's 93% O.", "The structure's symmetry forbids piezoelectricity.", "For comparison, the crystal was relaxed again and calculated wholly in PBEsol, with a U of 3.32 eV on Co. Its volume there is 2.4% smaller. Its gap on the k-mesh is then 1.87 eV. That gives a mean electronic permittivity of 5.48 and a static one of 12.3, with the lowest vibration at 34 cm⁻¹. That relaxation, and any run in PBEsol with phonons or Berry phases, count in this record's times, but not in its values.", "A separate calculation in HSE06, on the structure that is given, and free to go on to a finer k-mesh, gave a mean electronic permittivity of 4.42.", "The remaining notes are on the crystal's structure and ground state.", "The crystal's structure is within 0.1 Å of space group P4_2/mbc.", "The crystal's relaxation began in space group P4_2/mbc with 28 atoms in the primitive cell, and didn't keep that symmetry."]}, "run_times": {"this_property": ["r²SCAN+U finite-difference Γ-point phonons with their ground state (28 atoms, 54 k-points, spin-polarised): 93 min on 16 vCPUs (AMD EPYC).", "r²SCAN+U single point with Berry-phase polarisation, 26 runs (28 atoms, 80 k-points, spin-polarised): 2.8 to 9.1 min each on 16 vCPUs (AMD EPYC), summing to 2.4 h.", "HSE06 single point (28 atoms, 12 k-points, spin-polarised): 8.3 min on 16 vCPUs (AMD EPYC).", "HSE06 DFPT permittivity and Born charges with their ground state (28 atoms, 12 k-points, spin-polarised): 65 min on 32 vCPUs (AMD EPYC).", "PBEsol+U single point, 2 runs (28 atoms, 24 k-points, spin-polarised): 29 to 38 s each on 4 vCPUs (AMD EPYC).", "PBEsol+U single point (28 atoms, 90 k-points, spin-polarised): 20 s on 16 vCPUs (AMD EPYC).", "PBEsol+U search for the lowest filling of the orbitals (28 atoms, 8 k-points, spin-polarised, light settings): 82 s on 4 vCPUs (AMD EPYC).", "PBEsol+U single point with band energies, 5 runs (28 atoms, spin-polarised): from 25 s (90 k-points, bands at 6 k-points) to 49 s (90 k-points, bands at 46 k-points) on 16 vCPUs (AMD EPYC), summing to 3.3 min.", "PBEsol+U DFPT permittivity and Born charges with their ground state (28 atoms, 12 k-points, spin-polarised): 5.4 min on 16 vCPUs (AMD EPYC).", "PBEsol+U DFPT permittivity and Born charges with their ground state (28 atoms, 54 k-points, 96-point k-mesh for the field's response in a reduced basis, spin-polarised): 7.6 min on 32 vCPUs (AMD EPYC).", "PBEsol+U relaxation, 2 runs (28 atoms, spin-polarised): 36 s (24 k-points, 8 steps) and 45 s (128 k-points, 2 steps) on 16 vCPUs (AMD EPYC).", "PBEsol+U DFPT Γ-point phonons, permittivity and Born charges with their ground state (28 atoms, 54 k-points, 96-point k-mesh for the field's response in a reduced basis, spin-polarised): 2.6 h on 16 vCPUs (AMD EPYC).", "Together these used 150 vCPU-hours."]}}